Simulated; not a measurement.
{"property": "migration barrier, by several methods", "host": "ZnS", "host_structure": "zinc-blende", "defect": "interstitial Ti", "charge": 1, "unpaired_electrons": 3, "definition": "The highest point of the lowest path that was found on which the guest can travel without end in at least one direction, counted from the defect's lowest form (a form is a relaxed local minimum), at a fixed charge and spin. As for diffusion in equilibrium, the path needn't pass through that form, though a guest that starts there has to get out of it first. The guest may take a host atom's site while that atom stays beside it (within 3.3 Å for the lowest form, unless the path has a lower one, and about 4.7 Å on the way, or 0.3 Å more in the larger cell). It leaves out the energy to form the defect, and any trapping at others. That path is r²SCAN's, for travel in all three dimensions. A rough first look in r²SCAN tried the charges +4, +3, +2, +1 and 0. This one was taken as the lowest of those over part of the gap. It needn't be the stable one at a given Fermi level.", "in_every_method": "The structures are r²SCAN's, in fixed supercells on the host's r²SCAN lattice, and the other methods' values are at those. A method shares the doubts of those that it builds on. There is no zero-point, thermal or spin–orbit term, and the two functionals have no added dispersion term. The number of unpaired electrons is held. A charged cell has a uniform background, and no correction, which would nearly cancel in a barrier.", "check_against_measurements": "Only the two functionals were set against measurements of anything like this defect. The search can miss a lower form or path, which no later method would mend, and a measured barrier can include trapping or be along a harder direction.", "methods": [{"method": "r²SCAN", "program": "dft", "how": "Plane-wave PAW DFT, on the host's r²SCAN lattice, with the supercell fixed and all atoms free. Forms were relaxed from many starts and joined by climbing-image elastic bands, in r²SCAN at 420 eV, in 64 sites with 2×2×2 k-points. The search then went on from its low forms and hops in 216 sites with one mean-value k-point. In all it took 177 relaxations and 98 bands in r²SCAN. r²SCAN's barrier is from single points on the deciding structures, at 520 eV with 2×2×2 k-points. Those runs were made earlier, and aren't among the times below.", "known_error": "It missed 10 loosely measured barriers of interstitials, most in nitrides, by 0.43 eV on average (at worst 1.15 too low).", "doubts": ["Some of these results are doubtful; see the notes after them."], "barrier_eV": 1.48, "notes_on_the_results": {"doubts": ["If the spin changes on the way, to 1 unpaired electrons, the barrier in r²SCAN could be as low as 1.22 eV. The crossing between the spins wasn't calculated.", "If the spin changes on the way, to 1 unpaired electrons, the barrier in HSE06 could be as low as 1.34 eV. The crossing between the spins wasn't calculated. That was in the earlier runs, in which HSE06 also relaxed the structures."]}}, {"method": "HSE06", "program": "dft", "how": "r²SCAN's value, plus the change from r²SCAN to HSE06 in self-consistent single points, in 64 sites at 520 eV with 2×2×2 k-points.", "known_error": "With its own structures it did about as well as r²SCAN on those.", "barrier_eV": 1.52}, {"method": "RPA+ on r²SCAN's orbitals", "program": "dft", "how": "r²SCAN's value, plus the change from r²SCAN to exact exchange with random-phase correlation and a local short-range correction, evaluated once on r²SCAN's orbitals. That is for the whole cell of 64 sites at 500 eV, without the cores' correlation, at the one k-point (½, ½, 0).", "known_error": "It wasn't checked on this sort of defect, and was no nearer than r²SCAN to other guests' measured barriers. Another k-point moved its change by up to 0.24 eV in a test with a small gap, and by 0.03 or less in four others.", "barrier_eV": 1.54, "each_run_with_its_scf": ["22.6 minutes on 32 vCPUs, with 23 GiB", "25.1 minutes on 32 vCPUs, with 23 GiB"]}, {"method": "RPA+ on HSE06's orbitals", "program": "dft", "how": "HSE06's value, plus the change from HSE06 to exact exchange with random-phase correlation and a local short-range correction, evaluated once on HSE06's orbitals. That is for the whole cell of 64 sites at 500 eV, without the cores' correlation, at the one k-point (½, ½, 0).", "known_error": "It wasn't checked on this sort of defect, and was no nearer than r²SCAN to other guests' measured barriers. Other k-points moved its change by up to 0.05 eV in five hops in Si and Ge.", "barrier_eV": 1.53, "each_run_with_its_scf": ["29.6 minutes on 32 vCPUs, with 33 GiB", "34.5 minutes on 32 vCPUs, with 33 GiB"]}, {"method": "CCSD(T) embedded in RPA+", "program": "dft", "how": "The value in RPA+ on HSE06's orbitals, plus the change when coupled cluster with singles, doubles and perturbative triples replaces it for a region around the defect, in the same cell and at the same k-point. It keeps about 8 to 11 virtual natural orbitals for each occupied one, with an MP2 correction for more. The rest of the crystal stays in RPA+.", "known_error": "It wasn't checked on this sort of defect, and was no nearer than r²SCAN to other guests' measured barriers. A larger region or more virtual orbitals moved it by up to 0.03 eV in five simple closed-shell hops.", "why_null": "It wasn't run, since a region of whole shells, with all the nearest neighbours of the atoms that change, would have over about 33 occupied orbitals, the limit that was set for these machines' memory.", "barrier_eV": null}], "structures": {"about": "r²SCAN's places in the smaller cell, in Å, of the atoms near the change, at the minimum and then at the saddle, where like atoms are paired by nearness. The saddle needn't lie beside the minimum, so the arrows needn't show a single hop, and an atom's periodic image may be nearer to the guest than the place that is shown.", "unit_cell_ang": [[5.389, 0.0, 0.0], [0.0, 5.389, 0.0], [0.0, 0.0, 5.389]], "supercell_ang": [[0.0, -10.778, 0.0], [-10.778, 0.0, 0.0], [0.0, 0.0, -10.778]], "atoms": ["Ti 0.00 0.00 0.00 → 0.34 0.80 -0.80", "S 0.00 0.00 -2.68 → 0.14 -0.25 -2.91", "S 0.00 2.68 0.00 → 0.13 2.91 0.25", "Zn -1.50 1.50 -1.50 → -1.89 1.56 -1.55", "S 2.68 0.00 0.00 → 2.61 0.00 0.00", "Zn 1.50 -1.50 -1.50 → 1.42 -1.65 -1.46", "Zn -1.50 -1.50 1.50 → -1.26 -1.33 1.33", "Zn 1.50 1.50 1.50 → 1.42 1.47 1.65", "S -2.68 -0.01 0.00 → -2.66 0.01 -0.01", "S 0.00 -2.68 0.00 → 0.01 -2.75 -0.01", "S 0.00 0.00 2.68 → 0.01 0.01 2.75"]}, "run_times": ["r²SCAN single point, in the DFT code, 2 runs (65 atoms): 48 to 55 s each on 16 vCPUs (AMD EPYC).", "HSE06 single point, in the DFT code, 2 runs (65 atoms): 230 to 392 s each on 16 vCPUs (AMD EPYC).", "RPA+ single point on r²SCAN's orbitals, in the DFT code, 2 runs (65 atoms): 1,356 to 1,509 s each on 32 vCPUs (AMD EPYC).", "RPA+ single point on HSE06's orbitals, in the DFT code, 2 runs (65 atoms): 1,777 to 2,070 s each on 32 vCPUs (AMD EPYC)."]}